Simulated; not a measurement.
{"formula": "LiY4AgO8", "space_group": "Cmmm", "property": "spin–orbit splittings at the band edges", "method": {"name": "r²SCAN with spin–orbit coupling", "program": "dft", "known_error": "In our tests on 11 semiconductors with no atom heavier than tellurium, r²SCAN's split-off energies were typically 5% under the measured ones (in Carrier and Wei, arXiv:cond-mat/0403409), while its gaps are usually too narrow, and its spin splittings have had only one test against measurement (Sakano et al., arXiv:1205.3005)."}, "notes": ["The bands, and so the gap, were made self-consistent with spin–orbit coupling, with no atom moved.", "The crystal has an inversion, which with time reversal keeps every level twofold, so no band's spins are split.", "Coordinates of k are in the reciprocal axes of the conventional cell.", "The remaining notes are on the crystal's structure and ground state.", "In our tests on oxides and fluorides of Cu or Ag that is beyond divalent, the gap in r²SCAN was typically 45 to 65% narrower than HSE06's, which may itself be too wide."], "structure": {"cell": {"a": 5.505, "b": 11.557, "c": 5.505}, "sites": [["Li", "2a", 0, 0, 0], ["Ag", "2c", 0.5, 0, 0.5], ["Y", "4i", 0, 0.3484, 0], ["Y", "4j", 0, 0.1515, 0.5], ["O", "8m", 0.25, 0.25, 0.2501], ["O", "8o", 0.2475, 0, 0.2475]], "relaxed_in": "r²SCAN", "starting_structure": "a guess, made by putting other elements into a structure that a learned potential had relaxed, and scaling its cell"}, "values": {"r²SCAN_gap_without_the_coupling_eV": 1.53, "r²SCAN_gap_with_the_coupling_eV": 1.54, "valence_top_at": "Γ", "conduction_bottom_at": "near k = (0.5, 0, 0.5)", "valence_spin_splitting_meV": 0, "valence_spin_splitting_coefficient_α_eV_Å": 0, "conduction_spin_splitting_meV": 0, "conduction_spin_splitting_coefficient_α_eV_Å": 0}, "ground_state": {"method": "r²SCAN", "program": "dft", "energy_above_hull_meV_per_atom": 51, "magnetic_order": "none"}, "notes_on_the_results": {"notes": ["Without the coupling, neither edge is a threefold level that lies clear of the other bands, so no split-off energy is given."]}, "run_times": {"this_property": ["r²SCAN+SOC single point with band energies (14 atoms, 48 k-points, with a search for the band edges over many further k-points): 10 s on 16 vCPUs (Intel Xeon)."]}}